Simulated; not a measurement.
{"formula": "Hf3AuC2", "space_group": "P6_3/mmc", "property": "orbital make-up of the electronic states", "method": {"name": "r²SCAN, with Löwdin's projections of the states", "program": "our DFT code", "known_error": "In our tests on 61 crystals, our DFT code and VASP agreed within 0.05 eV on a centre and 1 point on a share nine times in ten, but another choice of orbitals often changes a share by 10 to 60% of itself, and typically moves a centre by 0.1 eV, or by 0.3 for an early metal's d and 0.7 for a metal's p."}, "notes": ["Our DFT code projects the states on free atoms' orbitals, made orthogonal by Löwdin's method, and our own script averages over energy, so counts and shares are approximate.", "A shell's centre is the mean energy of the middle 80% of its filled states, over all its element's atoms, and its marks are the means around their 10% and 90% points. Its count includes its share of the bonds, so a formally empty shell has one too.", "Energies are from the Fermi level, and states are counted down to −12 eV, or −17 for Hf 5d and C 2p. A shell may have gaps between its marks, so its centre is a mean and needn't be a level. Weight in a distant band can pull a mark far out, and the centre too.", "Densities of states are of both spins, and are converged to about 5%, except beside narrow peaks and in dips. Those at the Fermi level are averaged over about 0.1 eV, so beside a steep edge they take in its tail.", "The rest of the states lies in shells that aren't named, such as most elements' outer s, or in no orbital, as between the atoms. Most metals' empty p shells aren't projected on, so their neighbours' counts and shares take in part of that weight.", "These states are calculated without spin–orbit coupling, which would split Au 5d and Hf 5d."], "values": {"filled_shells": {"Hf 5d": {"electrons_per_atom": 2.9, "centre_eV": null, "lower_mark_eV": null, "upper_mark_eV": -0.5}, "Au 5d": {"electrons_per_atom": 9.5, "centre_eV": -4.82, "lower_mark_eV": -5.7, "upper_mark_eV": -3.4}, "C 2p": {"electrons_per_atom": 3.4, "centre_eV": -3.3, "lower_mark_eV": -5.2, "upper_mark_eV": -2.0}}, "states_at_the_fermi_level_per_eV_per_atom": 0.6, "mean_states_per_eV_per_atom_in_ranges_from_the_fermi_level": {"−1.5 to 0 eV": 0.35, "−0.3 to 0 eV": 0.61, "0 to 0.3 eV": 0.4, "0 to 1.5 eV": 0.3}, "shares_at_the_fermi_level_percent": {"Hf 5d": 63, "C 2p": 9, "Au 5d": 4, "the rest": 24}, "states_at_the_fermi_level_per_eV_per_atom_of_its_element": {"Hf 5d": 0.76, "Au 5d": 0.14, "C 2p": 0.16}}, "structure": {"cell": {"a": 3.291, "c": 19.315}, "sites": [["Hf", "2a", 0, 0, 0], ["Hf", "4f", "1/3", "2/3", 0.1342], ["Au", "2b", 0, 0, 0.25], ["C", "4f", "1/3", "2/3", 0.5715]], "relaxed_in": "r²SCAN", "starting_structure": "a calculated one, made by putting other elements into a structure from the Materials Project or the Crystallography Open Database and relaxing it with the learned potential PET-OMat"}, "ground_state": {"method": "r²SCAN", "program": "our DFT code", "energy_above_hull_meV_per_atom": 16, "magnetic_order": "none"}, "notes_on_the_results": {"notes": ["Part of Hf 5d lies far down, among the s bands, which pull its lower mark down to −8.8 eV, and can pull its centre too, which comes out at −3.28 eV, so neither is given as a value.", "Within 1.5 eV of the Fermi level the density of states, per eV and atom and averaged over about 0.1 eV, is highest (0.67) at −0.10 eV. It stays above half of that from −0.33 to +0.23 eV. Within 1.5 eV of the Fermi level it is lowest (0.15) at −1.25 eV."]}, "run_times": {"this_property": ["Our DFT code, r²SCAN single point with density of states (12 atoms, 432 k-points, 2,116-point k-mesh for the density of states): 25 s on 16 vCPUs (AMD EPYC)."]}}